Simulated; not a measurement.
{"formula": "CsIn2NpI6", "space_group": "R3", "property": "magnetic ground state among collinear orders", "method": {"name": "r²SCAN+rVV10", "program": "dft", "known_error": "On compounds of Ce, Yb and the actinides in our tests, it told rightly whether a magnet has a net moment or is an antiferromagnet in 29 of 41, and gave moments to 30 of 43 that have no magnetic order."}, "notes": ["The moments are spins alone, and a site's is that within a sphere whose radius is about 0.4 of its atom's shortest bond.", "The values with spin–orbit coupling rest on a further run, with no atom moved and the spins started along c. All the others leave it out. A small change in an actinide's spin doesn't show that the coupling matters little.", "A partly filled 5f shell has several states in r²SCAN, and a calculation can end in one that is up to 0.1 eV per atom above the lowest, with another gap and another ranking of the magnetic orders.", "The moments on neptunium are the spins alone, without the orbital moment, which opposes the spin and is usually as large or larger. The real moments on neptunium, and their order, may be quite different, or they may vanish.", "r²SCAN puts the filled 5f levels of neptunium too high and the empty ones too low, so the real gap may be much wider than r²SCAN's, as it was by 1.5 to 2 eV in our tests of three dioxides."], "caution": "Some of these results are doubtful; see the notes after them.", "values": {"magnetic_order": "ferromagnetic", "kind_of_order_is_decided_in_this_method": false, "net_moment_μB_per_formula_unit": 4.0, "magnetisation_T": 0.097, "site_moments_μB": {"Np": 3.85}, "with_spin_orbit": {"sizes_of_spin_moments_μB": {"Np": 3.72}, "net_spin_moment_μB_per_formula_unit": 3.89}, "without_it_on_the_same_k_points": {"sizes_of_spin_moments_μB": {"Np": 3.85}, "net_spin_moment_μB_per_formula_unit": 4.0}, "list_of_orders": [{"order": "parallel spins", "energy_meV_per_magnetic_atom": 0}, {"order": "spins opposed in 2/3 of the Np–Np pairs at 8.63 Å and 1/3 at 8.98 Å", "energy_meV_per_magnetic_atom": 0.0}, {"order": "spins opposed in 2/3 of the Np–Np pairs at 8.63 Å and 2/3 at 8.98 Å", "energy_meV_per_magnetic_atom": 0.1}, {"order": "spins opposed in none of the Np–Np pairs at 8.63 Å and all at 8.98 Å", "energy_meV_per_magnetic_atom": 0.1}]}, "structure": {"cell": {"a": 8.633, "c": 22.414}, "sites": [["Cs", "3a", 0, 0, 0], ["In", "3a", 0, 0, 0.2022], ["In", "3a", 0, 0, 0.726], ["Np", "3a", 0, 0, 0.5293], ["I", "9b", 0.0519, 0.3576, 0.1175], ["I", "9b", 0.0939, 0.7359, 0.2862]], "relaxed_in": "r²SCAN+rVV10", "starting_structure": "a calculated one from the Alexandria database"}, "ground_state": {"method": "r²SCAN+rVV10", "program": "dft", "energy_above_hull_meV_per_atom": 75}, "notes_on_the_results": {"notes": ["By their coarse meshes of k-points, the list's energies can be several meV off.", "The magnetic order is undecided, since the lowest states are too close to rank with confidence. One of them has opposed spins and no net moment, and the values are for another. The spins lie 8.6 Å or more apart and hardly couple, so they would be paramagnetic at all but the lowest temperatures.", "This is the lowest state found from four collinear starts. The list's distances and energies, per Np, are from rougher runs with fewer k-points, on the structure relaxed from parallel spins. With the full k-points, and relaxed only where that promised a gain, the best other state lies within 0.1 meV per Np of it. The gap depends on the order: in r²SCAN+rVV10 and on the same k-points, another state, with opposed spins and no net moment, has a gap that is 0.06 eV wider."]}}